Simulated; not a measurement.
{"material": "amorphous SiO₂/largely crystalline HfO₂ with an oxide layer of 75% Lu and 25% Ba", "family": "dipole layers between amorphous silica and largely crystalline hafnia", "design": {"dopant": "Lu", "codopant": "Ba", "share": 25}, "added_cations_1e14_per_cm2": {"Ba": 1.81, "Lu": 5.44}, "method": "Learned potentials made this structure. NEP89 quenched the two films, and PET-MAD relaxed them, and then, with every mass set to 25 u, melted the middle of the stack at 5000 K, held it at 3200 K for 4.5 ps, cooled it to 1400 K in 9 ps and then to 100 K, and relaxed it. r²SCAN at 500 eV (PAW, Γ point, dipole correction) then relaxed it for up to 12 steps, towards 0.12 eV/Å. Atoms tagged 0 stayed where the potentials put them, and those tagged 2 moved as one body. The undoped stacks' and crystalline oxides' values were calculated beforehand in the DFT code, with the same PAW files. A threshold shift is the vacuum step of a blank, which is the same stack with a layer of HfO₂, less this stack's.", "check_against_measurements": "This method missed its check: for six elements, differences between mean shifts were 0.32 V off, where 0.25 was allowed and predicting no change gives 0.44. That supports a large change's direction, and not its size. The other quantities are unchecked. No measured shift was compared for Ba. No measured shift was compared for Lu.", "limits": "There is no silicon channel, gate metal or fixed charge, and the layer was put at the interface by hand. The potentials have no explicit long-range electrostatics. PET-MAD's energies favour large dipoles more than r²SCAN's do, so it probably exaggerates differences between layers. The slab's free faces can set its gap. The melt's height is fixed by an assumed volume for each oxide, which the added thickness mostly repeats.", "note": "This is one small glass. Its step scatters from glass to glass by 0.6 to 1.2 V, depending on the layer, so only the mean of many is a prediction. A state's shares are as the DFT code divides it among the atoms, and another division would give other shares.", "zero_of_the_shifts": "The blank only adds HfO₂ to HfO₂, which should shift nothing, yet its vacuum step lies 0.26 ± 0.05 V from that of the stack with no layer, for an unknown cause. So the zero of these shifts is unsure by about that much, and those from the blank were mostly more negative than the measured ones.", "threshold_shift_of_all_cells_V": {"mean": -0.548, "standard_error": 0.073, "cells": 128, "mean_from_the_stack_with_no_layer": -0.284}, "r2SCAN": {"vacuum_step_hafnia_less_silica_eV": -0.458, "slab_gap_eV": 3.95, "highest_filled_state_shares": {"O": 0.93, "Si": 0.03, "Hf": 0.0, "Ba": 0.03, "Lu": 0.01}, "lowest_empty_state_shares": {"O": 0.62, "Si": 0.15, "Hf": 0.06, "Ba": 0.02, "Lu": 0.15}, "threshold_shift_V": -1.244, "largest_force_left_eV_per_angstrom": 0.089, "dopants": {"Ba": {"effective_coordination_number": 6.18, "oxygen_bond_angstrom": 2.713, "share_of_its_oxygens_on_Si": 0.31, "share_of_its_oxygens_on_Hf": 0.77}, "Lu": {"effective_coordination_number": 4.87, "oxygen_bond_angstrom": 2.166, "share_of_its_oxygens_on_Si": 0.27, "share_of_its_oxygens_on_Hf": 0.68}}, "Si_O_Si_bridges": 44, "oxygens_on_one_Si": 8, "O_O_bonds": 0}, "structure_from_the_learned_potentials": {"cell_angstrom": [10.5, 10.5, 29.0], "elements": "O O O O O Si Si Si Si O Si Si O O O O O O O O Si Si O O Si Si O O O O Si O O Si Si O O Si O O Si Si Si Si O Si O O O O O O Si Si O O O Si O O O O O Si O O O O O Si O O Hf O Hf Hf Hf Hf O O O O O O O O O O O Hf O O O O O O O O O O O O O O Hf Hf Hf O O O O O Hf Hf Hf O O O O O Hf Hf Hf Hf Hf Hf O Hf O Hf Hf O O O O O Hf Hf O O Hf O O O O O Ba O O O O O Lu O Lu Lu Lu Ba O Lu O Lu O", "tags": "0110100111100100111001010110001111000011111110111000011100000000001110012211112111212112212221211212122112122121212112121221222211221111212221121111111111111111111", "positions_angstrom": [[1.5, 6.109, 8.533], [7.362, 2.068, 15.03], [0.584, 9.596, 10.454], [9.453, 1.032, 5.206], [8.088, 6.882, 12.511], [4.208, 8.184, 6.212], [9.647, 2.476, 6.001], [8.519, 8.355, 13.129], [9.708, 10.341, 10.981], [4.588, 9.817, 10.888], [8.765, 4.356, 8.967], [3.072, 6.487, 8.4], [7.533, 4.379, 7.903], [10.108, 4.431, 7.966], [8.498, 3.562, 5.588], [2.8, 2.696, 7.526], [2.072, 1.32, 9.744], [6.284, 3.489, 11.667], [3.23, 6.046, 14.54], [9.347, 2.106, 7.564], [7.524, 4.675, 6.316], [8.621, 2.509, 14.038], [7.769, 8.031, 7.645], [0.027, 1.152, 11.53], [6.704, 9.218, 7.675], [10.419, 5.994, 8.391], [6.878, 8.509, 13.704], [3.265, 4.152, 5.441], [8.193, 6.123, 5.932], [9.105, 8.671, 5.405], [4.894, 2.867, 12.234], [4.041, 4.136, 12.754], [8.929, 0.386, 9.695], [7.453, 2.468, 11.169], [9.963, 10.041, 5.718], [0.976, 9.902, 5.198], [5.645, 8.907, 6.49], [2.952, 1.328, 8.39], [6.589, 1.229, 10.434], [8.864, 4.063, 14.055], [6.479, 7.13, 12.762], [4.924, 8.284, 10.213], [1.408, 0.469, 10.943], [4.412, 5.084, 14.052], [8.797, 9.462, 11.982], [2.338, 2.895, 5.969], [5.106, 1.73, 13.381], [3.801, 7.137, 9.8], [5.681, 7.552, 11.449], [3.351, 7.867, 7.565], [0.69, 3.065, 5.837], [9.98, 10.101, 7.34], [4.397, 5.188, 6.079], [5.033, 0.797, 10.213], [5.897, 8.837, 9.055], [5.733, 6.007, 13.62], [5.934, 4.643, 5.876], [2.359, 10.478, 5.814], [3.961, 5.355, 7.648], [3.424, 9.337, 5.392], [2.252, 0.192, 7.446], [2.692, 1.472, 5.219], [4.458, 0.77, 8.654], [8.807, 7.499, 6.538], [10.143, 7.243, 7.401], [4.354, 6.725, 5.464], [9.252, 5.853, 9.577], [8.41, 3.273, 10.114], [8.214, 1.945, 12.49], [9.003, 0.622, 8.121], [7.481, 0.161, 7.692], [2.281, 0.117, 12.191], [4.048, 5.065, 23.373], [5.198, 3.314, 23.798], [8.307, 8.568, 19.664], [5.651, 3.358, 18.599], [0.427, 6.844, 18.426], [0.424, 10.254, 18.442], [10.448, 3.323, 23.802], [1.673, 10.379, 20.106], [1.205, 3.472, 16.25], [1.692, 3.241, 20.094], [2.756, 3.321, 23.748], [1.742, 5.15, 18.307], [5.518, 5.065, 21.984], [9.356, 3.306, 19.859], [9.671, 8.554, 18.023], [5.517, 8.566, 21.981], [10.444, 10.322, 23.796], [5.662, 10.382, 18.35], [8.003, 10.321, 23.747], [8.045, 8.57, 21.79], [5.519, 1.568, 21.979], [4.416, 8.523, 17.896], [2.753, 10.318, 23.744], [6.94, 8.699, 18.163], [6.928, 1.617, 18.134], [2.797, 1.573, 21.789], [9.676, 1.419, 17.971], [2.795, 8.572, 21.784], [0.615, 10.157, 16.262], [5.195, 10.317, 23.794], [5.193, 6.815, 23.796], [9.651, 5.192, 18.026], [5.714, 6.766, 18.338], [1.383, 10.323, 22.271], [2.997, 1.61, 19.585], [8.046, 5.069, 21.792], [10.444, 6.819, 23.798], [5.63, 10.374, 16.175], [8.001, 6.824, 23.747], [5.974, 6.818, 16.368], [6.637, 3.317, 22.272], [8.336, 1.548, 19.647], [1.387, 3.324, 22.273], [4.358, 5.007, 18.023], [6.931, 6.816, 20.058], [8.048, 1.572, 21.791], [6.885, 10.371, 20.096], [8.005, 3.321, 23.749], [3.093, 5.092, 19.748], [4.046, 8.566, 23.37], [9.296, 8.57, 23.375], [8.356, 5.088, 19.667], [6.633, 6.817, 22.272], [9.299, 5.069, 23.376], [2.752, 6.822, 23.74], [4.051, 1.567, 23.372], [9.453, 6.845, 19.921], [1.182, 1.566, 15.734], [6.634, 10.318, 22.272], [0.268, 8.572, 21.985], [4.465, 1.807, 17.872], [6.884, 3.294, 20.171], [1.718, 8.568, 18.211], [4.209, 6.836, 19.818], [9.3, 1.572, 23.376], [3.084, 8.558, 19.649], [0.269, 1.576, 21.985], [2.797, 5.067, 21.787], [1.382, 6.821, 22.269], [9.442, 10.292, 19.906], [6.943, 4.973, 18.172], [0.267, 5.071, 21.983], [1.74, 1.421, 17.955], [4.166, 10.37, 19.704], [8.361, 5.684, 15.7], [0.991, 6.67, 16.359], [4.665, 4.063, 15.308], [4.202, 3.312, 19.978], [9.94, 1.64, 14.62], [3.135, 8.886, 14.654], [5.26, 1.98, 15.524], [2.969, 1.324, 14.982], [3.723, 0.039, 13.478], [2.6, 5.047, 16.334], [0.374, 3.347, 18.349], [8.376, 10.39, 16.026], [4.228, 1.978, 11.024], [1.142, 8.381, 15.238], [9.608, 8.344, 14.291], [4.864, 8.443, 15.8], [1.681, 6.854, 20.146]]}, "structure_after_r2SCAN": {"cell_angstrom": [10.5, 10.5, 29.0], "elements": "O O O O O Si Si Si Si O Si Si O O O O O O O O Si Si O O Si Si O O O O Si O O Si Si O O Si O O Si Si Si Si O Si O O O O O O Si Si O O O Si O O O O O Si O O O O O Si O O Hf O Hf Hf Hf Hf O O O O O O O O O O O Hf O O O O O O O O O O O O O O Hf Hf Hf O O O O O Hf Hf Hf O O O O O Hf Hf Hf Hf Hf Hf O Hf O Hf Hf O O O O O Hf Hf O O Hf O O O O O Ba O O O O O Lu O Lu Lu Lu Ba O Lu O Lu O", "tags": "0110100111100100111001010110001111000011111110111000011100000000001110012211112111212112212221211212122112122121212112121221222211221111212221121111111111111111111", "positions_angstrom": [[1.5, 6.109, 8.533], [7.619, 2.123, 14.932], [0.615, 9.642, 10.461], [9.453, 1.032, 5.206], [8.306, 6.954, 12.231], [4.208, 8.184, 6.212], [9.647, 2.476, 6.001], [8.674, 8.36, 13.014], [9.76, 10.429, 10.976], [4.63, 9.814, 10.889], [8.794, 4.346, 8.932], [3.072, 6.487, 8.4], [7.533, 4.379, 7.903], [10.116, 4.445, 7.909], [8.498, 3.562, 5.588], [2.8, 2.696, 7.526], [2.113, 1.337, 9.756], [6.372, 3.513, 11.494], [3.766, 6.221, 14.491], [9.347, 2.106, 7.564], [7.524, 4.675, 6.316], [8.833, 2.538, 13.888], [7.769, 8.031, 7.645], [0.099, 1.235, 11.49], [6.704, 9.218, 7.675], [10.424, 5.991, 8.379], [7.039, 8.405, 13.602], [3.265, 4.152, 5.441], [8.193, 6.123, 5.932], [9.105, 8.671, 5.405], [5.03, 2.891, 12.164], [4.21, 4.164, 12.726], [8.956, 0.423, 9.691], [7.525, 2.444, 11.084], [9.963, 10.041, 5.718], [0.976, 9.902, 5.198], [5.645, 8.907, 6.49], [2.952, 1.328, 8.39], [6.626, 1.209, 10.37], [9.082, 4.087, 13.815], [6.711, 7.062, 12.598], [4.947, 8.268, 10.214], [1.463, 0.493, 10.966], [4.782, 5.091, 13.98], [8.841, 9.586, 11.982], [2.338, 2.895, 5.969], [5.369, 1.75, 13.262], [3.808, 7.134, 9.798], [5.751, 7.509, 11.399], [3.351, 7.867, 7.565], [0.69, 3.065, 5.837], [9.98, 10.101, 7.34], [4.397, 5.188, 6.079], [5.068, 0.798, 10.191], [5.895, 8.835, 9.043], [6.163, 5.813, 13.426], [5.934, 4.643, 5.876], [2.359, 10.478, 5.814], [3.961, 5.355, 7.648], [3.424, 9.337, 5.392], [2.252, 0.192, 7.446], [2.692, 1.472, 5.219], [4.458, 0.77, 8.654], [8.807, 7.499, 6.538], [10.143, 7.243, 7.401], [4.354, 6.725, 5.464], [9.265, 5.834, 9.556], [8.506, 3.216, 10.03], [8.298, 1.922, 12.386], [9.003, 0.622, 8.121], [7.481, 0.161, 7.692], [2.295, 0.108, 12.228], [4.414, 5.13, 23.169], [5.564, 3.378, 23.594], [8.648, 8.625, 19.467], [5.976, 3.414, 18.407], [0.752, 6.911, 18.234], [0.752, 10.316, 18.244], [10.813, 3.388, 23.598], [2.014, 10.446, 19.894], [1.505, 3.544, 16.033], [2.039, 3.3, 19.881], [3.121, 3.386, 23.545], [2.064, 5.214, 18.118], [5.884, 5.13, 21.78], [9.689, 3.366, 19.66], [9.991, 8.608, 17.82], [5.883, 8.631, 21.778], [10.81, 10.387, 23.593], [5.987, 10.404, 18.165], [8.368, 10.386, 23.543], [8.41, 8.635, 21.586], [5.884, 1.633, 21.775], [4.73, 8.534, 17.706], [3.119, 10.383, 23.54], [7.266, 8.746, 17.978], [7.222, 1.655, 17.929], [3.163, 1.638, 21.586], [9.979, 1.484, 17.763], [3.161, 8.637, 21.581], [0.886, 10.222, 16.054], [5.561, 10.382, 23.59], [5.558, 6.88, 23.593], [9.977, 5.258, 17.823], [6.05, 6.813, 18.159], [1.749, 10.388, 22.068], [3.328, 1.665, 19.372], [8.412, 5.134, 21.588], [10.809, 6.884, 23.594], [5.913, 10.356, 15.98], [8.367, 6.888, 23.544], [6.335, 6.851, 16.187], [7.002, 3.382, 22.068], [8.658, 1.61, 19.437], [1.752, 3.388, 22.07], [4.684, 5.073, 17.839], [7.284, 6.875, 19.858], [8.413, 1.637, 21.587], [7.227, 10.429, 19.89], [8.371, 3.386, 23.545], [3.434, 5.152, 19.552], [4.411, 8.631, 23.166], [9.662, 8.635, 23.171], [8.694, 5.146, 19.468], [6.998, 6.882, 22.069], [9.665, 5.134, 23.172], [3.117, 6.887, 23.536], [4.417, 1.632, 23.169], [9.804, 6.904, 19.729], [1.444, 1.634, 15.535], [7.0, 10.383, 22.068], [0.633, 8.637, 21.781], [4.76, 1.86, 17.679], [7.226, 3.349, 19.959], [2.039, 8.633, 17.999], [4.554, 6.891, 19.647], [9.665, 1.637, 23.172], [3.413, 8.605, 19.444], [0.635, 1.641, 21.782], [3.162, 5.132, 21.584], [1.747, 6.886, 22.065], [9.78, 10.356, 19.699], [7.271, 5.022, 17.983], [0.633, 5.136, 21.779], [2.044, 1.482, 17.737], [4.496, 10.416, 19.499], [8.663, 5.691, 15.532], [1.323, 6.726, 16.145], [4.962, 4.058, 15.223], [4.547, 3.365, 19.785], [10.172, 1.687, 14.434], [3.389, 8.946, 14.473], [5.514, 1.949, 15.42], [3.231, 1.374, 14.807], [3.943, 0.064, 13.291], [2.904, 5.118, 16.168], [0.698, 3.404, 18.157], [8.659, 10.415, 15.868], [4.273, 1.973, 11.023], [1.395, 8.45, 15.032], [9.786, 8.319, 14.151], [5.127, 8.406, 15.592], [2.024, 6.924, 19.936]]}, "run_times": ["melt and quench of 2 cells with the learned potential PET-MAD, 64 runs (163 atoms): 1,997 to 6,034 s each on 4 vCPUs (AMD EPYC, Intel Xeon).", "r²SCAN relaxation, 128 runs (163 atoms): 150 to 2,032 s each on 16 vCPUs (AMD EPYC, Intel Xeon).", "HSE06 single point, 4 runs (163 atoms): 460 to 1,134 s each on 16 vCPUs (AMD EPYC, Intel Xeon)."]}